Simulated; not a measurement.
{"formula": "Mg4Pt3Au", "space_group": "P4/mmm", "property": "surface energy and work function", "of": {"face": "(1 0 1)", "termination": "half a plane of Pt, with Mg at 0.40 Å and Pt at 0.72 Å beneath it as cut"}, "method": {"name": "r²SCAN on a slab", "program": "dft", "known_error": "In our r²SCAN tests, work functions were 0.2 eV too low on average and up to 0.7 (37 faces of 16 crystals), and five elements' mean surface energies within 21% of measurement; compounds' are untested."}, "notes": ["The surface stress is rough: in our test on one face of a metal, it went from 0.8 to 1.9 N/m with the mesh and the thickness.", "The cut leaves half of one plane on each side, and a face that ends in a whole plane can have very different values.", "The slab is bare and stoichiometric. A learned potential (PET-OMat) chose its cut and starting positions, from which r²SCAN relaxed it. A reconstruction may have been missed, and no other thickness was tried.", "The values leave out spin–orbit coupling."], "structure": {"cell": {"a": 3.018, "c": 14.001}, "sites": [["Mg", "2g", 0, 0, 0.1217], ["Mg", "2g", 0, 0, 0.3648], ["Pt", "1c", 0.5, 0.5, 0], ["Pt", "2h", 0.5, 0.5, 0.2449], ["Au", "1d", 0.5, 0.5, 0.5]], "relaxed_in": "r²SCAN", "starting_structure": "a guess, made by putting other elements into another crystal's structure, and relaxing or resizing it with learned potentials", "slab": {"atoms": 64, "thickness_A": 11.8, "surface_cell": {"a": 3.02, "b": 28.64, "gamma": 90.0}}}, "values": {"surface_energy_J_per_m2": 1.63, "work_function_eV": 3.74, "tensile_surface_stress_averaged_over_directions_N_per_m": 1.3, "outer_atoms_move_out_from_slab_middle_A": {"Pt": -0.15}}, "ground_state": {"method": "r²SCAN", "program": "dft", "energy_above_hull_meV_per_atom": 7, "magnetic_order": "none"}, "notes_on_the_results": {"notes": ["The cut breaks 27.8 Mg–Pt (2.72 to 2.74 Å), 9.3 Mg–Au (2.85 Å), 9.3 Mg–Mg (3.02 Å), 6.9 Pt–Pt (3.02 Å) and 2.3 Au–Au (3.02 Å) bonds per nm², for the two new faces together.", "Another cut of this face gives 1.61 J/m², as the mean of its two sides.", "Another cut of this face gives 1.62 J/m², as the mean of its two sides."]}, "run_times": {"this_property": ["The learned potential PET-OMat, first guess at the structure, which DFT may not use (8 atoms): 13 s on 4 vCPUs (AMD EPYC).", "The learned potential PET-OMat, screening and relaxations of candidate slabs, 4 runs (at most 112 atoms): from 19 s (1 face) to 3.2 min (15 faces) on 16 vCPUs, summing to 4.7 min.", "r²SCAN relaxation in a fixed cell (8 atoms, 144 k-points, cell with vacuum, 4 steps): 15 s on 4 vCPUs (AMD EPYC).", "r²SCAN relaxation in a fixed cell, 7 runs (cell with vacuum): from 11 s (16 atoms, 72 k-points, 3 steps) to 2.7 min (64 atoms, 24 k-points, 4 steps) on 16 vCPUs, summing to 9.3 min.", "r²SCAN single point, 4 runs (8 atoms): from 22 s (324 k-points, cell with vacuum) to 46 s (1,584 k-points) on 4 vCPUs, summing to 2.2 min.", "r²SCAN single point, 9 runs: from 18 s (16 atoms, 162 k-points, cell with vacuum) to 2.6 min (64 atoms, 36 k-points, cell with vacuum) on 16 vCPUs, summing to 9.6 min.", "Together these used 6.5 vCPU-hours.", "These runs were for 8 cuts of its faces together."]}}